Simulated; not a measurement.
{"formula": "ZrNi2Pt", "space_group": "P4/mmm", "property": "electric field gradients and quadrupole couplings", "method": {"name": "r²SCAN", "program": "our DFT code", "known_error": "These runs use's own PAW data, which differ from the ground state's."}, "notes": ["The gradients are for atoms at rest. Vzz is the tensor's principal value of largest size. A coupling is the size of eQVzz/h, for the isotope's tabulated quadrupole moment Q (Stone, IAEA, INDC(NDS)-0833, 2021).", "Spin–orbit coupling is left out, which can move the gradients at and beside Pt. In our tests it moved some heavy elements' by next to nothing, and Bi's in Bi₂Se₃ by over half.", "We haven't compared a gradient at Pt with measurement, so the known error doesn't cover it."], "caution": "Some of these results are doubtful; see the notes after them.", "values": {"sites": {"Zr": {"Vzz_1e21_V_per_m2": 2.71, "asymmetry": 0.0, "isotope": "91Zr", "quadrupole_coupling_size_MHz": 11.5, "highest_NQR_line_MHz": 3.46}, "Ni": {"Vzz_1e21_V_per_m2": 2.87, "asymmetry": 0.98, "isotope": "61Ni", "quadrupole_coupling_size_MHz": 11.2, "highest_NQR_line_MHz": 6.45}, "Pt": {"Vzz_1e21_V_per_m2": -12.5, "asymmetry": 0.0, "Vzz_axis": "along c"}}}, "structure": {"cell": {"a": 3.87, "c": 3.755}, "sites": [["Zr", "1a", 0, 0, 0], ["Ni", "2e", 0, 0.5, 0.5], ["Pt", "1c", 0.5, 0.5, 0]], "relaxed_in": "r²SCAN", "starting_structure": "a calculated one from the Alexandria database"}, "ground_state": {"method": "r²SCAN", "program": "our DFT code", "energy_above_hull_meV_per_atom": 30, "magnetic_order": "none"}, "notes_on_the_results": {"notes": ["By Löwdin's projections in our DFT code, Pt's d orbitals hold 8.97 electrons, and dxy + dx²−y² − (dxz + dyz)/2 − dz² is −0.06, with z along the axis of Vzz. These counts move charge from anions to cations, so they compare only between sites with like neighbours, and to about 0.03 electron. A positive imbalance makes Vzz more positive, but uneven p orbitals, which aren't counted, often outweigh it.", "The gradient at Pt is what is left of large parts that cancel.", "The gradient at Ni is less sure than the known error says. In our repeats of gradients over 0.3 × 10²¹ V/m² that passed our other checks, our DFT code's and VASP's sizes differed by over a quarter at 17 of 48 sites of Ni, against 4% of the sites of most other elements.", "At Zr and Ni, a coarser mesh of k-points may change the gradient by up to a quarter, or by 0.04 × 10²¹ V/m² where it is small.", "Where the asymmetry is near 1, Vzz's sign and axis say little.", "The remaining notes are on the crystal's structure and ground state.", "The crystal lies 30 meV per atom above another structure of this formula, one built by analogy with a form of ZrPd₂Pt, in space group Cmcm."]}, "run_times": {"this_property": ["Our DFT code, r²SCAN single point with electric field gradients (4 atoms, 17,640 k-points): 85 s on 4 vCPUs (Intel Xeon).", "Our DFT code, r²SCAN single point with electric field gradients on a coarser k-mesh as a check (4 atoms, 6,750 k-points): 49 s on 4 vCPUs (Intel Xeon).", "Our DFT code, r²SCAN single point (4 atoms, 3,718 k-points): 40 s on 4 vCPUs (Intel Xeon).", "Together these used 12 vCPU-minutes."]}}